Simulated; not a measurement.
{"formula": "Mn2Al3Si3O11(OH)3", "space_group": "P2_1/m", "property": "relaxed structure and ground state", "method": {"name": "BLYP", "program": "dft", "in_general": "The crystal is relaxed with density functional theory in a plane-wave PAW code, using BLYP, a GGA functional, with spin. DFT starts from a learned potential's guess (PET-MAD or PET-OMat) where that lies near the starting structure, and from the starting structure too where the guess goes far. A few collinear magnetic orders are tried wherever a moment survives, and the relaxation keeps the starting symmetry unless such an order lowers it. All this is at 0 K, for perfectly ordered crystals, without zero-point energy, spin–orbit coupling, a Hubbard U or long-range dispersion forces.", "caveats": ["This is ideal sursassite. The mineral also holds some Ca, Mg and Fe."]}, "structure": {"cell": {"a": 8.848, "b": 5.858, "c": 9.879, "beta": 109.69}, "sites": [["Mn", "2e", 0.2549, 0.25, 0.3252], ["Mn", "2e", 0.3302, 0.25, 0.6912], ["Al", "2a", 0, 0, 0], ["Al", "2b", 0.5, 0, 0], ["Al", "2c", 0, 0, 0.5], ["H", "2e", 0.0512, 0.25, 0.7279], ["H", "2e", 0.2034, 0.25, 0.9668], ["H", "2e", 0.451, 0.25, 0.1739], ["Si", "2e", 0.6593, 0.25, 0.4885], ["Si", "2e", 0.7048, 0.25, 0.8044], ["Si", "2e", 0.809, 0.25, 0.1936], ["O", "2e", 0.0604, 0.25, 0.63], ["O", "2e", 0.0853, 0.25, 0.9248], ["O", "2e", 0.416, 0.25, 0.0663], ["O", "2e", 0.4965, 0.25, 0.3518], ["O", "2e", 0.5679, 0.25, 0.8876], ["O", "2e", 0.5956, 0.25, 0.6308], ["O", "2e", 0.9155, 0.25, 0.085], ["O", "2e", 0.9469, 0.25, 0.3608], ["O", "4f", 0.1876, 0.5175, 0.1665], ["O", "4f", 0.2272, 0.5139, 0.5001], ["O", "4f", 0.3068, 0.5239, 0.8349]], "relaxed_in": "BLYP", "starting_structure": "a measured one from the Crystallography Open Database", "before_relaxation": {"space_group": "P2_1/m", "cell": {"a": 8.709, "b": 5.794, "c": 9.779, "beta": 108.95}, "sites": [["Mn", "2e", 0.2283, 0.25, 0.3252], ["Mn", "2e", 0.33, 0.25, 0.6869], ["Al", "2a", 0, 0, 0], ["Al", "2b", 0.5, 0, 0], ["Al", "2c", 0, 0, 0.5], ["H", "2e", 0.06, 0.25, 0.731], ["H", "2e", 0.2068, 0.25, 0.966], ["H", "2e", 0.44, 0.25, 0.176], ["Si", "2e", 0.6545, 0.25, 0.4941], ["Si", "2e", 0.7065, 0.25, 0.8067], ["Si", "2e", 0.8072, 0.25, 0.1917], ["O", "2e", 0.0627, 0.25, 0.631], ["O", "2e", 0.0879, 0.25, 0.9272], ["O", "2e", 0.4152, 0.25, 0.0706], ["O", "2e", 0.4888, 0.25, 0.3565], ["O", "2e", 0.5714, 0.25, 0.8935], ["O", "2e", 0.5893, 0.25, 0.6366], ["O", "2e", 0.9141, 0.25, 0.0807], ["O", "2e", 0.9487, 0.25, 0.3515], ["O", "4f", 0.1858, 0.5177, 0.1668], ["O", "4f", 0.2399, 0.5132, 0.4995], ["O", "4f", 0.3093, 0.5246, 0.837]]}}, "values": {"volume_Å3_per_atom": 9.64, "density_g_per_cm3": 3.46, "formation_energy_eV_per_atom": -2.384, "band_gap_eV": 2.44, "least_direct_gap_eV": 2.44, "magnetic_order": "antiferromagnetic", "net_spin_moment_μB_per_formula_unit": 0.0, "largest_atomic_spin_moment_μB": 4.2}, "measured": ["The calculation began from the structure of COD 9013690 (Nagashima et al., American Mineralogist, 2009, doi:10.2138/am.2009.3223)."], "notes_on_the_results": {"notes": ["Relaxed Mn₂Al₃Si₃O₁₁(OH)₃: space group P2_1/m, 50 atoms in the primitive cell, 9.64 Å³ per atom, 3.46 g/cm³", "Neighbours: Mn1 has 6 O (5 at 2.06 to 2.39 and 1 at 2.86 Å) [3 more O at 3.14 to 3.18 Å]. Mn2 has 7 O at 2.20 to 2.61 Å. Al1 and Al2 have 6 O at 1.86 to 2.05 Å [AlO₆ octahedron, uneven bonds, angles 81 to 99°]. Al3 has 6 O (2 at 1.90, 2 at 1.95 and 2 at 2.01 Å) [AlO₆ octahedron, angles 81 to 99°]. H1 and H2 have 1 O at 0.99 to 1.00 Å, and face 1 O at 1.81 to 1.87 Å (O–H···O 167 to 173°). H3 has 1 O at 1.00 Å, and faces 1 O at 1.67 Å (O–H···O 176°). Si1, Si2 and Si3 have 4 O at 1.61 to 1.69 Å [SiO₄ tetrahedron, angles 104 to 114°]. O1 has 1 H at 1.00 Å, 2 Al at 1.90 Å (Al–O–Al 101°) and 1 Mn at 2.26 Å. O2 and O3 have 1 H at 0.99 to 1.00 Å and 2 Al at 1.86 to 1.91 Å (Al–O–Al 100 to 104°). O4 has 1 Si at 1.61 Å and 1 Mn at 2.06 Å (Si–O–Mn 135°). O5 has 1 Si at 1.68 Å, 2 Al at 2.05 Å and 1 Mn at 2.33 Å. O6 has 2 Si at 1.66 and 1.68 Å (128° apart) and 1 Mn at 2.61 Å. O7 has 1 Si at 1.65 Å and 2 Al at 1.96 Å. O8 has 1 Si at 1.69 Å, 2 Al at 1.95 Å and 1 Mn at 2.86 Å. O9 and O11 have 1 Si at 1.63 to 1.64 Å, 1 Al at 1.91 to 1.93 Å (Si–O–Al 119 to 122°) and 1 Mn at 2.15 to 2.20 Å. O10 has 1 Si at 1.69 Å, 1 Al at 2.01 Å (Si–O–Al 127°) and 2 Mn at 2.37 and 2.39 Å. The shortest Al–Al distance is 2.93 Å, Si–Si 3.01 Å, Al–Si 3.05 Å, Mn–Si 3.12 Å, Mn–Al 3.25 Å and Mn–Mn 3.45 Å.", "Formation energy: −2.384 eV per atom, from α-Mn (space group I-43m, taken as ferrimagnetic, unlike the real metal), fcc Al (space group Fm-3m), H₂ molecules, Si (space group Fd-3m) and O₂ molecules.", "Magnetism: antiferromagnetic, with no net moment. Spins are opposed in all of the Mn1–Mn2 pairs at 3.45 Å and in half at 4.74 Å. The moments within atomic spheres, whose radii are about 0.4 of each atom's shortest bond and so grow with it, are Mn1 ±4.06, Mn2 ±4.20, O4 ±0.05, O9 ±0.03, O11 ±0.04 μB.", "This is the lowest state found from 22 collinear starts. On the structure relaxed from parallel spins, rougher runs with fewer k-points give the states these energies in meV per Mn, by the share of Mn1–Mn2 pairs that are opposed: this order (all at 3.45 Å, half at 4.74 Å, half at 5.90 Å and all at 6.52 Å), −8.9; all at 3.45 Å, half at 4.74 Å, half at 5.90 Å and none at 6.52 Å, −8.9; all at 3.45 Å, none at 4.74 Å, none at 5.90 Å and all at 6.52 Å, −7.3; all at 3.45 Å, all at 4.74 Å, none at 5.90 Å and none at 6.52 Å, −6.9; parallel, 0. With the full k-points, and relaxed only where that promised a gain, this state lies 8.9 meV per Mn below parallel spins. Relaxing this order promised next to no gain, so its structure is the one to which the parallel start relaxed. The list leaves out further states, from −6.7 up.", "Band gap (BLYP): 2.44 eV, direct. That is in the zone of the magnetic cell, which is twice as large as the crystal's primitive cell and folds its bands."]}, "run_times": {"this_calculation": ["The learned potential PET-OMat, first guess at the structure, which DFT may not use (50 atoms): 17 s on 4 vCPUs (AMD EPYC).", "BLYP single point, 25 runs (spin-polarised): from 8 s (50 atoms, 18 k-points, light settings) to 61 s (100 atoms, 48 k-points) on 16 vCPUs, summing to 7.2 min.", "BLYP single point, 3 runs (50 atoms, 16 k-points, spin-polarised, light settings): 16 to 62 s each on 4 vCPUs, summing to 2.2 min.", "BLYP relaxation (50 atoms, 24 k-points, spin-polarised, 8 steps): 49 s on 16 vCPUs (Intel Xeon).", "BLYP single point with band energies, 2 runs (100 atoms, 48 k-points, spin-polarised): 2.4 min (bands at 62 k-points) and 2.8 min (bands at 80 k-points) on 16 vCPUs.", "Together these used 3.7 vCPU-hours."]}}